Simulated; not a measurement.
{"formula": "V3Ge0.25Al0.75", "space_group": "Pm-3n", "property": "random alloy", "of": {"alloy": "V3Ge1-xAlx", "x": 0.75}, "method": {"name": "r²SCAN on a special quasirandom cell of 64 atoms, at 0 K and without the entropy of mixing", "program": "The DFT code, and icet 4.0 for the arrangement", "known_error": "We have no test on such alloys, and in our tests on eight alloys of two metals, the mixing energy missed the measured or fitted one by 17 meV per atom on average, and by 48 in Cu–Au."}, "notes": ["In our tests on metals, r²SCAN made strong magnets' moments 14% too large on average, and gave moments to many that have no magnetic order, which can also shift a mixing energy.", "The cell holds only 4 Ge atoms, so it is a rough stand-in for a random alloy.", "The distances are means over each shared site's 12 nearest atoms.", "The formation energy is relative to bcc V, fcc Al and diamond Ge."], "caution": "Some of these results are doubtful; see the notes after them.", "values": {"mixing_energy_meV_per_atom": 2.8, "interaction_parameter_eV_per_shared_site": 0.06, "formation_energy_eV_per_atom": -0.23, "net_spin_moment_μB_per_atom": 0.01, "mean_sizes_of_spin_moments_in_atomic_spheres_μB": {"V": 0.84}, "density_g_per_cm3": 5.73, "volume_Å3_per_atom": 13.84, "volume_above_vegards_law_percent": -0.9, "mean_nearest_neighbour_distances_Å": {"V–Ge": 2.67, "V–Al": 2.69}}, "structure": {"cell": {"a": 4.802}, "sites": [["V", "6c", 0.25, 0, 0.5], [{"Ge": 0.25, "Al": 0.75}, "2a", 0, 0, 0]], "relaxed_in": "r²SCAN", "starting_structure": "one between the relaxed V3Ge and V3Al, both begun in the structure of V3Ge, which is a measured one from the Crystallography Open Database"}, "ground_state": {"method": "r²SCAN", "program": "dft", "energy_above_hull_meV_per_atom": 75}, "notes_on_the_results": {"notes": ["Those differ slightly, which adds to the error of any difference between the runs, and can by itself fail a check.", "By a learned potential, V3Al would distort in this structure and gain 4 meV per atom. Its energy and volume leave that out, while the alloy's cell was free to distort, so the mixing energy may be too low, and the departure from Vegard's law may be the distortion's.", "Among measured and predicted phases the hull is of V3Al (Fm-3m) and V3Ge (Pm-3n), and lies 72 meV per atom below the end members in this structure, from which the mixing energy is taken.", "The mixing energy takes the end members on the cell's own k-points, and would be 2.8 meV per atom with them on their usual meshes. In our tests on small cells of metals, the k-points left errors of up to 4 meV per atom in the mixing energy.", "The cell's spins were started in the ferromagnetic order that was found for V3Ge. Another cell, which was started in V3Al's order, gave a mixing energy of 4.1 meV per atom, at x = 0.75. No other start was tried, so a lower state may exist, and a real alloy's spins may be disordered. The mixing energy is taken from each end member's own lowest state, which for V3Al is antiferromagnetic.", "V3Ge has no spin on some or all of the sites of V, whose spins were started in both directions, which needn't be their own order.", "Of its spins, 24 of the 48 on V ended against the net moment, and 20 of the 48 on V had turned over.", "The structure is the supercell's average, in V3Ge's symmetry, and the atoms lie up to 0.06 Å from its sites. A learned potential took the relaxation's first steps, and DFT finished it.", "Another structure of this formula, one from Alexandria in space group Pmmm, lies 6 meV per atom above the crystal."]}, "run_times": {"this_property": ["r²SCAN single point, 11 runs (8 atoms): from 6 s (500 k-points, light settings) to 53 s (500 k-points, spin-polarised, light settings) on 4 vCPUs, summing to 3.7 min.", "r²SCAN single point, 3 runs (16 atoms, spin-polarised, light settings): from 5 s to 16 s (both of those: 250 k-points) on 16 vCPUs, summing to 28 s.", "r²SCAN relaxation (8 atoms, 500 k-points, spin-polarised, 4 steps): 4 s on 16 vCPUs (AMD EPYC).", "r²SCAN single point (16 atoms, 432 k-points, spin-polarised): 31 s on 16 vCPUs (AMD EPYC).", "r²SCAN single point (8 atoms, 500 k-points, spin-polarised, light settings): 86 s on 4 vCPUs (AMD EPYC).", "r²SCAN single point with band energies, 2 runs (8 atoms, 864 k-points, bands at 85 k-points, spin-polarised): 9 to 10 s each on 16 vCPUs (AMD EPYC).", "The learned potential PET-OMat, first guess at the structure, which DFT may not use (8 atoms): 9 s on 4 vCPUs (AMD EPYC).", "r²SCAN single point, 13 runs (8 atoms): from 4 s (5×5×5 k-mesh, spin-polarised) to 53 s (1,200 k-points, spin-polarised) on 4 vCPUs (AMD EPYC), summing to 2.9 min.", "r²SCAN single point, 13 runs (spin-polarised): from 8 s (16 atoms, 6×6×6 k-mesh, light settings) to 10 min (64 atoms, 150 k-points) on 16 vCPUs, summing to 24 min.", "r²SCAN relaxation, 7 runs (spin-polarised): from 5 s (8 atoms, 500 k-points, 4 steps) to 26 min (64 atoms, 4×4×4 k-mesh, 6 steps) on 16 vCPUs (AMD EPYC), summing to 41 min.", "r²SCAN single point with band energies (8 atoms, 864 k-points, bands at 213 k-points, spin-polarised): 23 s on 16 vCPUs (AMD EPYC).", "The learned potential PET-OMat, relaxations of the shaken end members, with the choice of their supercell, 2 runs (64 atoms): 57 to 61 s each on 4 vCPUs (AMD EPYC).", "icet and the learned potential PET-OMat, search for a special quasirandom structure, and its relaxation to start DFT from, 2 runs (64 atoms): 44 to 45 s each on 4 vCPUs (AMD EPYC).", "r²SCAN relaxation, unconverged (64 atoms, 4×4×4 k-mesh, spin-polarised, 6 steps): 23 min on 16 vCPUs (AMD EPYC).", "Together these used 25 vCPU-hours.", "Its runs, timed or not, include those on its pure end members."]}}